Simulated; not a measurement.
{"formula": "CaMoO4", "space_group": "I4_1/a", "property": "relaxed structure and ground state", "method": {"name": "revPBE+D3", "program": "dft", "in_general": "The crystal is relaxed with density functional theory in a plane-wave PAW code, using revPBE+D3, with spin. That is revPBE, a GGA functional, with the D3(BJ) correction for dispersion forces. DFT starts from a learned potential's guess (PET-MAD or PET-OMat) where that lies near the starting structure, and from the starting structure too where the guess goes far. A few collinear magnetic orders are tried wherever a moment survives, and the relaxation keeps the starting symmetry unless such an order lowers it. All this is at 0 K, for perfectly ordered crystals, without zero-point energy, spin–orbit coupling or a Hubbard U."}, "structure": {"origin_choice": 2, "cell": {"a": 5.243, "c": 11.495}, "sites": [["Ca", "4a", 0, 0.25, 0.125], ["Mo", "4b", 0, 0.25, 0.625], ["O", "16f", 0.1485, 0.0055, 0.7092]], "relaxed_in": "revPBE+D3", "starting_structure": "a measured one from the Crystallography Open Database", "before_relaxation": {"space_group": "I4_1/a", "origin_choice": 2, "cell": {"a": 5.224, "c": 11.428}, "sites": [["Ca", "4a", 0, 0.25, 0.125], ["Mo", "4b", 0, 0.25, 0.625], ["O", "16f", 0.1481, 0.0066, 0.7094]]}}, "values": {"volume_Å3_per_atom": 13.17, "density_g_per_cm3": 4.2, "formation_energy_eV_per_atom": -2.484, "band_gap_eV": 3.4, "least_direct_gap_eV": 3.4, "magnetic_order": "none"}, "measured": ["Measured at 298 K: a = 5.224 Å and c = 11.428 Å (Murai et al., Journal of Mineralogical and Petrological Sciences, 2023; COD 1570754). The relaxed volume is 1.3% larger. In the measured cell, the relaxed fractional coordinates put every atom within 0.01 Å of its measured place."], "notes_on_the_results": {"notes": ["Relaxed CaMoO₄: space group I4_1/a, 12 atoms in the primitive cell, 13.17 Å³ per atom, 4.20 g/cm³", "Neighbours: Ca has 8 O (4 at 2.46 and 4 at 2.48 Å) [CaO₈ triangular dodecahedron]. Mo has 4 O at 1.79 Å [MoO₄ tetrahedron, angles 107 to 114°]. O has 1 Mo at 1.79 Å and 2 Ca at 2.46 and 2.48 Å. The shortest Ca–Mo distance is 3.71 Å, Ca–Ca 3.89 Å and Mo–Mo 3.89 Å.", "Formation energy: −2.484 eV per atom, from fcc Ca (space group Fm-3m), bcc Mo (space group Im-3m) and O₂ molecules.", "Magnetism: no moments survive from a start with parallel spins.", "Band gap (revPBE+D3): 3.40 eV, direct, at Γ."]}, "run_times": {"this_calculation": ["revPBE+D3 single point, 2 runs (12 atoms): 3 s (245 k-points) and 7 s (75 k-points, spin-polarised) on 4 vCPUs (Intel Xeon).", "revPBE+D3 relaxation (12 atoms, 75 k-points, 5 steps): 10 s on 4 vCPUs (Intel Xeon).", "revPBE+D3 single point with band energies, 2 runs (12 atoms, 75 k-points): 2 s (bands at 3 k-points) and 6 s (bands at 80 k-points) on 4 vCPUs (Intel Xeon).", "s-dftd3, D3 dispersion energies at several volumes (12 atoms): 1 s on 4 vCPUs (AMD EPYC).", "Together these used 1.9 vCPU-minutes."]}}